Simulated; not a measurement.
{"formula": "TiSe2", "space_group": "P-3m1", "property": "the elastic constants, and the bulk, shear and Young's moduli, in a hybrid", "method": {"name": "small strains in a hybrid, starting from the crystal as relaxed in B3LYP", "program": "dft", "run_in": "B3LYP", "as_run": ["The DFT code strained the relaxed crystal in B3LYP. Its stresses aren't corrected for its coarse k-mesh, since r²SCAN may not hold this insulator's state."], "by_quantity": ["elastic constant C₁₁, elastic constant C₁₂, elastic constant C₁₃, elastic constant C₃₃, elastic constant C₄₄, elastic constant C₆₆: B3LYP; from a calculation that gave no moduli"], "in_general": "The crystal is strained slightly along each independent direction, in the hybrid that relaxed it and its own magnetic order. Each cell's atoms are relaxed on a coarse k-mesh, and r²SCAN's change of stress on a fine one corrects for that, except in a magnetic or correlated insulator, or where a strain nearly closes r²SCAN's gap. The moduli are Hill's means at 0 K. The DFT code relaxes the crystal and each strained cell's atoms, and gives the stresses. Our own scripts combine them and fit the constants."}, "caution": "Some of these results are doubtful; see the notes after them.", "values": {"bulk_modulus_in_GPa": null, "shear_modulus_in_GPa": null, "Young's_modulus_in_GPa": null}, "structure": {"cell": {"a": 3.628, "c": 8.991}, "sites": [["Ti", "1a", 0, 0, 0], ["Se", "2d", "1/3", "2/3", 0.1671]], "relaxed_in": "B3LYP", "starting_structure": "a measured one from the Crystallography Open Database"}, "notes_on_the_results": {"notes": ["The DFT code strained the relaxed crystal in B3LYP. Its stresses aren't corrected for its coarse k-mesh, since r²SCAN may not hold this insulator's state.", "Elastic constants in GPa (atoms relaxed under strains of about 1%, x along a and y in the plane of a and b): C₁₁ = 79.4, C₁₂ = 15.8, C₁₃ = 0.0, C₃₃ = 0.2, C₄₄ = 0.0, C₁₄ = 0.0.", "Hill's mean would give a bulk modulus of 10.7 GPa and a shear modulus of 8.0 GPa. Those may be far off, and don't count as results, since the strain ε₃ costs too little to tell whether the crystal is mechanically stable."], "on_the_method": {"caveats": ["Its layers, chains or molecules are all but unbound in this functional, so its volume probably depends on where the relaxation stopped."]}}, "run_times": {"this_calculation": ["B3LYP relaxation in a fixed cell for the elastic constants, 5 runs (3 atoms, 243 k-points): from 1.9 min (3 steps) to 3.7 min (5 steps) on 16 vCPUs, summing to 14 min."]}}